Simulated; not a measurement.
{"molecule": "ZnMe(NCO)", "what": "The cross section and rate for the ionisation of (isocyanato)(methyl)zinc by electrons, with its polarisability, in the gas", "formula": "C2H3NOZn", "ligands": {"Me": "methyl", "NCO": "isocyanato"}, "about": "Each species is calculated as one molecule in vacuum, in its lowest form found. Molecules are chosen to fill series, and some have never been made.", "series": ["The ions of MMe(NCO), in the gas", "The ions of Zn(NCO)X, in the gas", "The ions of ZnMeX, in the gas", "The ions of ZnMe₂₋ₙ(NCO)ₙ, in the gas"], "method": {"structure": "The lowest form found of the neutral, a singlet, from starts that the learned potential OrbMol-v2 proposed. It was relaxed in ωB97X-D3(BJ), in PySCF.", "cross_section": "The binary-encounter-Bethe (BEB) model of Kim and Rudd (Phys. Rev. A 50, 3954), a formula with no fitted constant, on the binding and kinetic energies of Hartree–Fock orbitals from PySCF 2.15.1. Those are in def2-TZVP. The level with the largest share (100%) of the orbital that ωB97X-D3(BJ)'s ion lacks is moved to ωB97M-V's vertical ionisation energy, as is any that lies above that, and the others keep Hartree–Fock's energies, which are often too deep. The rates depend strongly on those levels, so they're rougher than the peak. It's the total over all the ions that a collision gives, but leaves out excitation followed by autoionisation. Orbitals of like energies are listed together. Atoms beyond Ne have that basis uncontracted, and SBKJC core potentials, after Huo and Kim (Chem. Phys. Lett. 319, 576). Ionisation from those cores is left out.", "on_G₀W₀'s_levels": "The same sum, on ωB97X-D3(BJ)'s orbitals in that basis, with their binding energies from PySCF's G₀W₀ (density-fitted, by analytic continuation), and with no level moved. Each estimates a band of the photoelectron spectrum, without spin–orbit coupling, though beyond about 20 eV a real band often breaks up into satellites. Levels that DFT puts deeper than 40 eV only keep DFT's energies, and are marked so. A level's make-up is Löwdin's, in the free atoms' orbitals.", "dipole_and_polarisability": "ωB97M-V without its VV10 term, in PySCF, with all electrons in x2c-TZVPPall and diffuse functions. The polarisability is the electronic part alone, from the dipole in small static fields."}, "checks_against_measurements": ["On 13 measured peak cross sections of main-group molecules (etchants, CO2 and halides of Si, Ga, Ge and Sn), BEB on Hartree–Fock's levels is off by a mean of 1.54 Å² (20.6%), and it misses the limits that were set beforehand (20% in values, 50% in their differences, and 85% of those with the right sign). Its mean signed error is -9.8%, and its largest is 3.71 Å². Its differences between related molecules are 38% off, and 10 of the 11 that are clearly not zero have the right sign. On those 13, BEB on G₀W₀'s levels is off by 22.7%, and misses the limits too. On 7 more (alcohols, oxides of nitrogen and C2H2), which are too few to judge, the two are off by 12.5% and 20.6%, or 16.1% and 19.5% with a rough value for SiMe4.", "The rates, and the cross sections away from the peak, aren't checked.", "On 240 measured photoelectron bands up to 20 eV, of 50 small closed-shell molecules with no metal (matched in order), G₀W₀ is off by a mean of 0.24 eV (1.6%) and at most 1.0 eV, which passes the limit of 3% that was set beforehand. On 58 measured first bands of closed shells, many with heavy atoms, G₀W₀ is off by a mean of 0.15 eV (1.3%) and at most 0.5 eV, which passes the limit of 3% that was set beforehand. Radicals' aren't checked.", "On 16 measured polarisabilities (of hydrides, halides, three metallocenes and OsO4), ωB97M-V is off by a mean of 0.31 Å³ (3.6%), which passes the limit of 6% that was set beforehand, as do its trends. It had no case like this one, so this counts as unchecked."], "doubts": ["Some of these results are doubtful; see the notes after them."], "vertical_ionisation_energy_eV": {"ωB97M-V": 10.45, "PBE0-D3(BJ)": 10.33, "r²SCAN-D4": 10.14, "B2GP-PLYP-D3(BJ)": 10.57, "CCSD(T)": 10.5}, "Hartree–Fock_orbitals_[binding_eV,kinetic_eV,electrons]": [[11.4, 52.4, 4, "moved to the ionisation energy"], [11.6, 30.9, 2], [15.0, 28.9, 4], [16.7, 47.6, 4], [17.4, 91.3, 2], [19.2, 84.7, 2], [22.4, 299.3, 8], [22.6, 217.4, 2], [25.5, 50.8, 2], [33.0, 60.6, 2], [38.8, 74.6, 2], [106.9, 151.2, 6], [159.1, 79.2, 2], [307.2, 435.9, 4], [423.2, 601.8, 2], [559.8, 794.4, 2]], "BEB_cross_section_Å²": {"12 eV": 0.31, "15 eV": 1.12, "20 eV": 2.98, "30 eV": 5.99, "50 eV": 8.81, "70 eV": 9.68, "100 eV": 9.78, "200 eV": 8.36, "500 eV": 5.34, "1000 eV": 3.4}, "its_peak": {"eV": 88, "Å²": 9.83}, "BEB_rate_coefficient_for_Maxwellian_electrons_m³_per_s": {"kT = 2 eV": {"value": 1.8e-16, "with_the_methods'_highest_and_lowest_ionisation_energies": [1.7e-16, 2.1e-16]}, "kT = 3 eV": {"value": 1.6e-15, "with_the_methods'_highest_and_lowest_ionisation_energies": [1.5e-15, 1.7e-15]}, "kT = 5 eV": {"value": 1.1e-14, "with_the_methods'_highest_and_lowest_ionisation_energies": [1.1e-14, 1.1e-14]}, "kT = 10 eV": {"value": 6e-14, "with_the_methods'_highest_and_lowest_ionisation_energies": [5.9e-14, 6.2e-14]}}, "on_G₀W₀'s_levels": {"G₀W₀_levels_[binding_eV,kinetic_eV,electrons,make-up]": [[10.6, 58.6, 4, "56% N 2p, 39% O 2p"], [11.4, 32.8, 2, "71% C 2p"], [14.3, 37.6, 4, "56% C 2p, 37% H 1s"], [15.2, 50.2, 2, "40% O 2p, 38% C 2p"], [15.2, 66.3, 2, "35% O 2p, 31% C 2p"], [15.2, 122.5, 2, "30% N 2p, 25% Zn 3d"], [16.7, 99.6, 2, "58% O 2p, 20% O 2s"], [17.8, 294.6, 8, "97% Zn 3d"], [18.8, 165.2, 2, "50% Zn 3d, 29% N 2p"], [22.6, 39.9, 2, "52% C 2s, 39% H 1s"], [28.1, 62.1, 2, "46% N 2s, 27% C 2p"], [33.0, 75.8, 2, "55% O 2s"], [91.2, 150.5, 6, "100% Zn 3p", "DFT's"], [138.5, 78.8, 2, "99% Zn 3s", "DFT's"], [281.0, 435.4, 4, "99% C 1s", "DFT's"], [392.0, 601.3, 2, "100% N 1s", "DFT's"], [523.3, 793.7, 2, "100% O 1s", "DFT's"]], "BEB_cross_section_Å²": {"12 eV": 0.271, "15 eV": 1.1, "20 eV": 3.19, "30 eV": 6.42, "50 eV": 9.45, "70 eV": 10.4, "100 eV": 10.6, "200 eV": 9.17, "500 eV": 5.94, "1000 eV": 3.79}, "its_peak": {"eV": 90, "Å²": 10.6}, "BEB_rate_coefficient_for_Maxwellian_electrons_m³_per_s": {"kT = 2 eV": 1.7e-16, "kT = 3 eV": 1.6e-15, "kT = 5 eV": 1.1e-14, "kT = 10 eV": 6.4e-14}, "agreement": "Its first level, at 10.64 eV, is 2% above ωB97M-V's vertical ionisation energy. Its peak is 8% above that on Hartree–Fock's levels, and its rate at kT = 3 eV is 1% above theirs."}, "in_ωB97M-V": {"dipole_moment_D": 4.04, "mean_polarisability_Å³": 8.63}, "atoms_in_ωB97X-D3(BJ)_Å": "Zn 0.000 0.000 0.000; C 0.666 0.390 -1.758; H -0.140 0.734 -2.410; H 1.112 -0.499 -2.209; H 1.429 1.171 -1.719; O -1.420 -1.003 3.793; C -1.027 -0.688 2.732; N -0.628 -0.362 1.657", "notes_on_the_results": {"doubts": ["In PBE0-D3(BJ) and r²SCAN-D4, ZnMe(NCO)⁺ at the neutral's structure slid away from the electronic state that it started in."]}, "run_times": ["ωB97X-D3(BJ) relaxations of a neutral species, with its vibrations, and its single points in four functionals and with spin–orbit coupling, and its ions at that structure, its Hartree–Fock orbitals and its dipole in small fields, in PySCF (8 atoms): 651 s on 4 vCPUs (AMD EPYC).", "ωB97X-D3(BJ) single points of a neutral and its cation, with the neutral's Hartree–Fock orbitals and G0W0 levels, in PySCF (8 atoms): 78 s on 4 vCPUs (AMD EPYC)."]}